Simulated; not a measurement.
{"formula": "ZrCr2", "space_group": "I4_1/amd", "property": "surface energy and work function", "of": {"face": "(1 1 0)", "terminations": ["Zr, with 2 Cr at 0.95 Å beneath it as cut", "2 Cr, with Zr at 0.95 Å beneath it as cut"]}, "method": {"name": "r²SCAN on a slab", "program": "dft", "known_error": "In our r²SCAN tests on four faces of Fe and Ni, work functions were 0.25 to 1.0 eV too low, and Fe's mean surface energy matched measurement; other magnets' are untested."}, "notes": ["The slab was started in the crystal's magnetic order, and no other was tried at the face.", "The surface stress is rough: in our test on one face of a metal, it went from 0.8 to 1.9 N/m with the mesh and the thickness.", "The moments are sizes, for each element's outermost atoms, however deep those lie. Each is within a sphere whose radius is about 0.4 of its atom's shortest bond, so a change in that bond at the face changes the value by that alone.", "The cut breaks 37.9 Zr–Cr (2.93 to 3.13 Å), 15.2 Cr–Cr (2.57 to 2.69 Å) and 7.6 Zr–Zr (3.20 Å) bonds per nm², for the two new faces together.", "The slab's two sides differ, so its energy and stress are their means, and any pair of numbers is in the order of the terminations.", "The slab is bare and stoichiometric. A learned potential (PET-OMat) chose its cut and starting positions, from which r²SCAN relaxed it, with its middle held. A reconstruction may have been missed, and no other thickness was tried.", "The remaining notes are on the crystal's structure and ground state.", "r²SCAN puts the magnetic metals Cr, Fe and Co too low in energy beside many of their compounds, so one that has been made can seem unstable, most of all where that element is among its competing phases.", "r²SCAN can give a metal moments that are too large, or that the real one lacks, and can choose the wrong order.", "r²SCAN's large moments on Cr made several metals' volumes over 5% too large in our tests."], "caution": "The crystal's structure or ground state is in some doubt; see the notes after the results.", "structure": {"origin_choice": 2, "cell": {"a": 5.372, "c": 6.942}, "sites": [["Zr", "4a", 0, 0.75, 0.125], ["Cr", "8d", 0, 0, 0.5]], "relaxed_in": "r²SCAN", "starting_structure": "a measured one from the Crystallography Open Database", "slab": {"atoms": 18, "thickness_A": 11.4, "surface_cell": {"a": 5.15, "b": 5.15, "gamma": 95.2}}}, "values": {"mean_surface_energy_J_per_m2": 2.08, "work_function_eV": [3.66, 4.04], "mean_tensile_surface_stress_averaged_over_directions_N_per_m": 0.8, "outer_atoms_move_out_from_slab_middle_A": [{"Zr": -0.21}, {"Cr": 0.02}], "moment_within_spheres_of_topmost_atoms_μB": [{"Cr": 3.16}, {"Cr": 3.42}], "their_moment_within_spheres_in_the_crystal_μB": [{"Cr": 2.65}, {"Cr": 2.65}]}, "ground_state": {"method": "r²SCAN", "program": "dft", "energy_above_hull_meV_per_atom": 119, "magnetic_order": "antiferromagnetic"}, "notes_on_the_results": {"notes": ["Another cut of this face gives 2.05 J/m².", "The remaining notes are on the crystal's structure and ground state.", "Its volume ends 7% larger than in the measured structure from which it began, which is beyond the usual error.", "The crystal's relaxation began in space group Fd-3m with 6 atoms in the primitive cell, and didn't keep that symmetry."]}, "run_times": {"this_property": ["The learned potential PET-OMat, first guess at the structure, which DFT may not use (6 atoms): 8 s on 4 vCPUs (AMD EPYC).", "The learned potential PET-OMat, screening and relaxations of candidate slabs, 4 runs (at most 96 atoms): from 31 s (1 face) to 2.0 min (12 faces) on 16 vCPUs (Intel Xeon), summing to 3.7 min.", "r²SCAN relaxation in a fixed cell, 6 runs (spin-polarised, cell with vacuum, 6 steps): from 49 s (18 atoms, 49 k-points) to 2.5 min (36 atoms, 28 k-points) on 16 vCPUs (AMD EPYC), summing to 12 min.", "r²SCAN single point, 12 runs (spin-polarised): from 29 s (6 atoms, 1,936 k-points) to 4.8 min (18 atoms, 121 k-points, cell with vacuum) on 16 vCPUs (AMD EPYC), summing to 21 min.", "Together these used 9.8 vCPU-hours.", "These runs were for 6 cuts of its faces together."]}}